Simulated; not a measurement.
{"formula": "Sm2S3", "space_group": "Pnma", "property": "elastic stiffness", "method": {"name": "r²SCAN, from the stresses under strains of about 1% with the atoms relaxed, at 0 K", "program": "our DFT code", "known_error": "In our tests of r²SCAN on semiconductors and insulators without moments, the bulk modulus was typically 6% from the measured one (167 crystals), and the shear modulus 4%, mostly too high (57)."}, "notes": ["The constants are the independent ones, in Voigt's notation, with x along a and y in the plane of a and b.", "The first three moduli are a polycrystal's, as Hill's means of Reuss's and Voigt's bounds, and they give the sound speeds and the Debye temperature. The hydrostatic bulk modulus is a single crystal's, in the limit of zero pressure. The minimum conductivity is Cahill's estimate of what vibrations alone would carry in the same solid fully disordered, at high temperature, and isn't the crystal's.", "An elastically stable crystal can still have unstable vibrations.", "With 4f held in the core, any softening from those electrons' order or their response to a strain is left out. In our tests on 19 such crystals of trivalent lanthanides, eight of them elements, the bulk modulus was typically 4% from the measured one.", "The remaining notes are on the crystal's structure and ground state.", "Sm is calculated as trivalent, with its 4f electrons held in the core, so their moment and levels are left out. Its PAW file is pslibrary's, regenerated with an added f projector that was set by agreement with VASP.", "Sm's empty 4f level may really lie below the conduction band, and narrow the gap."], "caution": "The crystal's structure or ground state is in some doubt; see the notes after the results.", "structure": {"cell": {"a": 7.426, "b": 3.986, "c": 15.479}, "sites": [["Sm", "4c", 0.143, 0.25, 0.2043], ["Sm", "4c", 0.2652, 0.25, 0.9565], ["S", "4c", 0.0099, 0.25, 0.3916], ["S", "4c", 0.1482, 0.25, 0.7813], ["S", "4c", 0.3749, 0.25, 0.5675]], "relaxed_in": "r²SCAN", "starting_structure": "a calculated one from the Materials Project"}, "values": {"bulk_modulus_GPa": 83.1, "shear_modulus_GPa": 40.4, "young_modulus_GPa": 104, "poisson_ratio": 0.29, "elastically_stable": true, "elastic_constants_GPa": {"C11": 116, "C12": 57.6, "C13": 63.6, "C22": 159, "C23": 54.1, "C33": 126, "C44": 40.5, "C55": 43.3, "C66": 46.7}, "density_g_per_cm3": 5.75, "hydrostatic_bulk_modulus_GPa": 82.7, "bulk_modulus_bounds_GPa": [82.7, 83.5], "shear_modulus_bounds_GPa": [39.6, 41.1], "universal_anisotropy_index": 0.2, "bulk_over_shear_modulus": 2.06, "young_moduli_along_x_y_z_GPa": [77.1, 125, 87.2], "linear_compressibilities_along_x_y_z_per_TPa": [4.77, 3.14, 4.18], "longitudinal_sound_speed_km_per_s": 4.88, "transverse_sound_speed_km_per_s": 2.65, "mean_sound_speed_km_per_s": 2.96, "debye_temperature_K": 310, "minimum_lattice_thermal_conductivity_W_per_m_K": 0.7}, "measured": ["Measured: density 5.87 g/cm³ (type A)."], "ground_state": {"method": "r²SCAN", "program": "our DFT code", "energy_above_hull_meV_per_atom": 0, "magnetic_order_without_4f_moments": "none"}, "notes_on_the_results": {"notes": ["The remaining notes are on the crystal's structure and ground state.", "Learned potentials relaxed some other structures of this formula and put them higher, and DFT didn't calculate them, so one may still be lower.", "At its size, the gap in r²SCAN is typically 20 to 40% too narrow, by our tests, and can be under half the real one."]}, "run_times": {"this_property": ["Our DFT code, r²SCAN relaxation in a fixed cell for the elastic constants, 7 runs (20 atoms, 40 k-points): from 12 s (1 step) to 28 s (4 steps) on 16 vCPUs (AMD EPYC), summing to 2.5 min."]}}